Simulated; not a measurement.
{"formula": "LiNb13O33", "space_group": "C2/m", "property": "large polarons", "method": {"name": "r²SCAN, by Fröhlich's model and Feynman's solution of it, from the band masses, the Born charges and the vibrations at Γ", "program": "dft", "known_error": "In our tests on six simple semiconductors and halides, the electrons' coupling lay within 20% of the value that follows from measurements in five (listed by Devreese, arXiv:cond-mat/0004497) and was half of it in CuCl (whose measured phonon we took from memory), and holes, edges of d or f bands and compounds of Pb, Bi or Po weren't tested."}, "notes": ["The remaining notes are on the crystal's structure and ground state.", "The gap in r²SCAN is typically 20 to 30% too narrow, by our tests."], "values": {"electron_frohlich_coupling": null, "electron_polaron_binding_meV": null, "electron_polaron_mass_m_e": null, "hole_frohlich_coupling": null, "hole_polaron_binding_meV": null, "hole_polaron_mass_m_e": null, "mean_longitudinal_polar_phonon_meV": null}, "structure": {"cell": {"a": 22.475, "b": 3.811, "c": 15.458, "beta": 91.85}, "sites": [["Li", "2a", 0, 0, 0], ["Nb", "2d", 0, 0.5, 0.5], ["Nb", "4i", 0.2081, 0, 0.1255], ["Nb", "4i", 0.2754, 0, 0.363], ["Nb", "4i", 0.3448, 0, 0.5957], ["Nb", "4i", 0.3644, 0, 0.0314], ["Nb", "4i", 0.4137, 0, 0.8248], ["Nb", "4i", 0.4295, 0, 0.2714], ["O", "2c", 0, 0, 0.5], ["O", "4i", 0.0709, 0, 0.7467], ["O", "4i", 0.1093, 0, 0.1622], ["O", "4i", 0.152, 0, 0.9969], ["O", "4i", 0.1795, 0, 0.3998], ["O", "4i", 0.2326, 0, 0.2355], ["O", "4i", 0.2493, 0, 0.6375], ["O", "4i", 0.2779, 0, 0.0692], ["O", "4i", 0.3048, 0, 0.4738], ["O", "4i", 0.3188, 0, 0.8892], ["O", "4i", 0.3465, 0, 0.3055], ["O", "4i", 0.3717, 0, 0.7136], ["O", "4i", 0.4006, 0, 0.1341], ["O", "4i", 0.4179, 0, 0.5486], ["O", "4i", 0.4335, 0, 0.9564], ["O", "4i", 0.4652, 0, 0.3801], ["O", "4i", 0.4885, 0, 0.7907]], "relaxed_in": "r²SCAN", "starting_structure": "a calculated one from the Materials Project"}, "ground_state": {"method": "r²SCAN", "program": "dft", "energy_above_hull_meV_per_atom": 22, "magnetic_order": "none"}, "notes_on_the_results": {"notes": ["A vibration at Γ is imaginary, at 244i cm⁻¹, so the crystal would distort. That vibration's kinetic energy is 93% Li. The model can't be solved with that vibration. ε∞, which doesn't depend on the vibrations, is 4.88."]}, "run_times": {"this_property": ["r²SCAN DFPT Γ-point phonons, permittivity and Born charges with their ground state (47 atoms, 40 k-points, further k-points of its own for the field's response): 14 min on 16 vCPUs (Intel Xeon).", "r²SCAN single point with band energies, 2 runs (47 atoms, 20 k-points): 77 s (bands at 105 k-points) and 4.3 min (bands at 189 k-points) on 16 vCPUs (Intel Xeon).", "Together these used 5.3 vCPU-hours."]}}